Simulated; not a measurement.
{"series": "Ions by the loss of OH from GaH₃₋ₙ(OH)ₙ, in the gas", "what_changes": "the number of H ligands that OH replaces, n", "about": "These values are gathered from the members' own records, and the series may have further members that aren't given here. A pair of members is compared in the methods that have both. The methods disagree on it if two put it in opposite orders, each by more than any stated margin, and it's otherwise too close to tell if one is within that margin. Signs are counted likewise. A percentage is null where the mean size is within the margin. Agreement between methods doesn't show that they're right.", "quantities": [{"quantity": "the threshold at 0 K of dissociative attachment, with the electron on what is lost, in eV", "methods_and_checks": ["A threshold is the least energy that an electron has to bring for the parts at rest, with no barrier or resonance calculated, and a negative one means that the step gives out energy. Single points in PySCF, in a triple-zeta basis with diffuse functions (quadruple zeta for CCSD(T)), on ωB97X-D3(BJ) structures, with a shared spin–orbit shift and, unless the value is vertical, zero-point energy. A member may never have been made. Each ion has the lowest form that any start reached. Other isomers weren't searched for, and may lie lower. Thresholds of attachment aren't checked against measurements."], "members": [{"member": "e⁻ + GaH2(OH) → GaH2 + OH⁻", "ωB97M-V": 2.85, "PBE0-D3(BJ)": 2.86, "r²SCAN-D4": 2.86, "B2GP-PLYP-D3(BJ)": 2.89, "CCSD(T)": 2.89}, {"member": "e⁻ + GaH(OH)2 → GaH(OH) + OH⁻", "ωB97M-V": 2.73, "PBE0-D3(BJ)": 2.73, "r²SCAN-D4": 2.69, "B2GP-PLYP-D3(BJ)": 2.75, "CCSD(T)": 2.79}, {"member": "e⁻ + Ga(OH)3 → Ga(OH)2 + OH⁻", "ωB97M-V": 2.59, "PBE0-D3(BJ)": 2.59, "r²SCAN-D4": 2.52, "B2GP-PLYP-D3(BJ)": 2.61, "CCSD(T)": 2.68}], "agreement": {"margin": 0.05, "all methods": {"on_each_member's_sign": {"agree": 3, "disagree": 0}, "on_each_pair's_order": {"agree": 3, "disagree": 0}}, "PBE0-D3(BJ) against ωB97M-V": {"on_each_member's_sign": {"agree": 3, "disagree": 0}, "on_each_pair's_order": {"agree": 3, "disagree": 0}, "mean_difference": 0.00333, "mean_absolute_difference_as_percent_of_the_mean_size": 0.1, "mean_absolute_difference_in_changes_between_members_as_percent_of_their_mean_size": 3.8}, "r²SCAN-D4 against ωB97M-V": {"on_each_member's_sign": {"agree": 3, "disagree": 0}, "on_each_pair's_order": {"agree": 3, "disagree": 0}, "mean_difference": -0.0333, "mean_absolute_difference_as_percent_of_the_mean_size": 1.5, "mean_absolute_difference_in_changes_between_members_as_percent_of_their_mean_size": 30.8}, "B2GP-PLYP-D3(BJ) against ωB97M-V": {"on_each_member's_sign": {"agree": 3, "disagree": 0}, "on_each_pair's_order": {"agree": 3, "disagree": 0}, "mean_difference": 0.0267, "mean_absolute_difference_as_percent_of_the_mean_size": 1.0, "mean_absolute_difference_in_changes_between_members_as_percent_of_their_mean_size": 7.7}, "CCSD(T) against ωB97M-V": {"on_each_member's_sign": {"agree": 3, "disagree": 0}, "on_each_pair's_order": {"agree": 3, "disagree": 0}, "mean_difference": 0.0633, "mean_absolute_difference_as_percent_of_the_mean_size": 2.3, "mean_absolute_difference_in_changes_between_members_as_percent_of_their_mean_size": 19.2}}}, {"quantity": "the threshold at 0 K of dissociative ionisation, in eV", "methods_and_checks": ["A threshold is the least energy that an electron has to bring for the parts at rest, with no barrier or resonance calculated, and a negative one means that the step gives out energy. Single points in PySCF, in a triple-zeta basis with diffuse functions (quadruple zeta for CCSD(T)), on ωB97X-D3(BJ) structures, with a shared spin–orbit shift and, unless the value is vertical, zero-point energy. A member may never have been made. Each ion has the lowest form that any start reached. Other isomers weren't searched for, and may lie lower. The check that follows covers only the members that are marked as within it. On 16 measured thresholds of dissociative ionisation (of halomethanes, three hydrides and three carbonyls), ωB97M-V is off by a mean of 0.25 eV (2.1%), which passes the limit of 3% that was set beforehand, as do its trends."], "members": [{"member": "e⁻ + GaH2(OH) → GaH2⁺ + OH + 2 e⁻", "ωB97M-V": 11.52, "PBE0-D3(BJ)": 11.48, "r²SCAN-D4": 11.63, "B2GP-PLYP-D3(BJ)": 11.57, "CCSD(T)": 11.67}, {"member": "e⁻ + GaH(OH)2 → GaH(OH)⁺ + OH + 2 e⁻", "ωB97M-V": 11.67, "PBE0-D3(BJ)": 11.61, "r²SCAN-D4": 11.72, "B2GP-PLYP-D3(BJ)": 11.72, "CCSD(T)": 11.84}, {"member": "e⁻ + Ga(OH)3 → Ga(OH)2⁺ + OH + 2 e⁻", "ωB97M-V": 12.06, "PBE0-D3(BJ)": 11.97, "r²SCAN-D4": 12.05, "B2GP-PLYP-D3(BJ)": 12.09, "CCSD(T)": 12.22}], "agreement": {"margin": 0.05, "all methods": {"on_each_member's_sign": {"agree": 3, "disagree": 0}, "on_each_pair's_order": {"agree": 3, "disagree": 0}}, "PBE0-D3(BJ) against ωB97M-V": {"on_each_member's_sign": {"agree": 3, "disagree": 0}, "on_each_pair's_order": {"agree": 3, "disagree": 0}, "mean_difference": -0.0633, "mean_absolute_difference_as_percent_of_the_mean_size": 0.5, "mean_absolute_difference_in_changes_between_members_as_percent_of_their_mean_size": 9.3}, "r²SCAN-D4 against ωB97M-V": {"on_each_member's_sign": {"agree": 3, "disagree": 0}, "on_each_pair's_order": {"agree": 3, "disagree": 0}, "mean_difference": 0.05, "mean_absolute_difference_as_percent_of_the_mean_size": 0.5, "mean_absolute_difference_in_changes_between_members_as_percent_of_their_mean_size": 22.2}, "B2GP-PLYP-D3(BJ) against ωB97M-V": {"on_each_member's_sign": {"agree": 3, "disagree": 0}, "on_each_pair's_order": {"agree": 3, "disagree": 0}, "mean_difference": 0.0433, "mean_absolute_difference_as_percent_of_the_mean_size": 0.4, "mean_absolute_difference_in_changes_between_members_as_percent_of_their_mean_size": 3.7}, "CCSD(T) against ωB97M-V": {"on_each_member's_sign": {"agree": 3, "disagree": 0}, "on_each_pair's_order": {"agree": 3, "disagree": 0}, "mean_difference": 0.16, "mean_absolute_difference_as_percent_of_the_mean_size": 1.4, "mean_absolute_difference_in_changes_between_members_as_percent_of_their_mean_size": 3.7}}}, {"quantity": "the threshold at 0 K of dissociative attachment, with the electron on what remains, in eV", "methods_and_checks": ["A threshold is the least energy that an electron has to bring for the parts at rest, with no barrier or resonance calculated, and a negative one means that the step gives out energy. Single points in PySCF, in a triple-zeta basis with diffuse functions (quadruple zeta for CCSD(T)), on ωB97X-D3(BJ) structures, with a shared spin–orbit shift and, unless the value is vertical, zero-point energy. A member may never have been made. Each ion has the lowest form that any start reached. Other isomers weren't searched for, and may lie lower. Thresholds of attachment aren't checked against measurements."], "members": [{"member": "e⁻ + GaH2(OH) → GaH2⁻ + OH", "ωB97M-V": 3.38, "PBE0-D3(BJ)": 3.32, "r²SCAN-D4": 3.37, "B2GP-PLYP-D3(BJ)": 3.55, "CCSD(T)": 3.48}, {"member": "e⁻ + GaH(OH)2 → GaH(OH)⁻ + OH", "ωB97M-V": 2.99, "PBE0-D3(BJ)": 2.97, "r²SCAN-D4": 3.0, "B2GP-PLYP-D3(BJ)": 3.16, "CCSD(T)": 3.13}, {"member": "e⁻ + Ga(OH)3 → Ga(OH)2⁻ + OH", "ωB97M-V": 2.2, "PBE0-D3(BJ)": 2.22, "r²SCAN-D4": 2.2, "B2GP-PLYP-D3(BJ)": 2.33, "CCSD(T)": 2.35}], "agreement": {"margin": 0.05, "all methods": {"on_each_member's_sign": {"agree": 3, "disagree": 0}, "on_each_pair's_order": {"agree": 3, "disagree": 0}}, "PBE0-D3(BJ) against ωB97M-V": {"on_each_member's_sign": {"agree": 3, "disagree": 0}, "on_each_pair's_order": {"agree": 3, "disagree": 0}, "mean_difference": -0.02, "mean_absolute_difference_as_percent_of_the_mean_size": 1.2, "mean_absolute_difference_in_changes_between_members_as_percent_of_their_mean_size": 6.8}, "r²SCAN-D4 against ωB97M-V": {"on_each_member's_sign": {"agree": 3, "disagree": 0}, "on_each_pair's_order": {"agree": 3, "disagree": 0}, "mean_difference": 0.0, "mean_absolute_difference_as_percent_of_the_mean_size": 0.2, "mean_absolute_difference_in_changes_between_members_as_percent_of_their_mean_size": 1.7}, "B2GP-PLYP-D3(BJ) against ωB97M-V": {"on_each_member's_sign": {"agree": 3, "disagree": 0}, "on_each_pair's_order": {"agree": 3, "disagree": 0}, "mean_difference": 0.157, "mean_absolute_difference_as_percent_of_the_mean_size": 5.5, "mean_absolute_difference_in_changes_between_members_as_percent_of_their_mean_size": 3.4}, "CCSD(T) against ωB97M-V": {"on_each_member's_sign": {"agree": 3, "disagree": 0}, "on_each_pair's_order": {"agree": 3, "disagree": 0}, "mean_difference": 0.13, "mean_absolute_difference_as_percent_of_the_mean_size": 4.6, "mean_absolute_difference_in_changes_between_members_as_percent_of_their_mean_size": 4.2}}}]}